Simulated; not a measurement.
{"formula": "Na3LiBe2F8", "space_group": "P2_1/c", "property": "band gap", "method": {"name": "HSE06, without phonons or spin–orbit coupling, but for the values that name the coupling", "program": "dft"}, "notes": ["Coordinates of k are in the reciprocal axes of the conventional cell."], "structure": {"cell": {"a": 6.485, "b": 9.477, "c": 9.914, "beta": 93.74}, "sites": [["Na", "4e", 0.15, 0.1143, 0.4209], ["Na", "4e", 0.139, 0.7233, 0.3607], ["Na", "4e", 0.3323, 0.0646, 0.1102], ["Li", "4e", 0.449, 0.1283, 0.6964], ["Be", "4e", 0.1237, 0.0801, 0.8425], ["Be", "4e", 0.3963, 0.6651, 0.0878], ["F", "4e", 0.0409, 0.0197, 0.2214], ["F", "4e", 0.0581, 0.1597, 0.9675], ["F", "4e", 0.1835, 0.1911, 0.7339], ["F", "4e", 0.1937, 0.5979, 0.0268], ["F", "4e", 0.3192, -0.0077, 0.8866], ["F", "4e", 0.352, 0.7144, 0.688], ["F", "4e", 0.4627, 0.0537, 0.3376], ["F", "4e", 0.4819, 0.2227, 0.532]], "relaxed_in": "r²SCAN", "starting_structure": "a calculated one from the Materials Project"}, "values": {"band_gap_eV": 9.58, "gap_type": "indirect, but nearly direct", "valence_top_at": "zone-boundary point k = (0.5, 0, 0)", "conduction_bottom_at": "Γ", "least_direct_gap_eV": 9.59, "least_direct_gap_at": "Γ", "band_gap_with_spin_orbit_eV": 9.58}, "ground_state": {"method": "r²SCAN", "program": "dft", "energy_above_hull_meV_per_atom": 0, "band_gap_eV": 8.17, "magnetic_order": "none"}, "notes_on_the_results": {"notes": ["Spin–orbit coupling doesn't change the gap in r²SCAN on this structure, and so is taken not to change HSE06's."], "on_the_method": {"known_error": "In our tests on 19 halides to which it gave over 6 eV, HSE06 was 2 eV narrower than the measured gap on average."}}, "run_times": {"this_property": ["HSE06 single point with band energies (56 atoms, 12 k-points, bands at 8 k-points): 66 s on 16 vCPUs (AMD EPYC).", "r²SCAN+SOC single point with band energies (56 atoms, 16 k-points, with a search for the band edges over many further k-points): 41 s on 16 vCPUs (AMD EPYC).", "Together these used 29 vCPU-minutes.", "Of these, the runs added for a study of the band edges with spin–orbit coupling (methods run: r²SCAN+SOC) used 11 vCPU-minutes.", "A calculation may also rest on runs that weren't added for it."]}}